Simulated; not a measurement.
{"formula": "Mg3Pd4Sn", "space_group": "I4/mmm", "property": "electric field gradients and quadrupole couplings", "method": {"name": "r²SCAN", "program": "our DFT code", "known_error": "In our tests on 74 crystals, 83 quadrupole couplings of various elements lay typically 10% from the measured ones, and within 25% four times in five, though small ones can be far off."}, "notes": ["The gradients are for atoms at rest. Vzz is the tensor's principal value of largest size. A coupling is the size of eQVzz/h, for the isotope's tabulated quadrupole moment Q (Stone, IAEA, INDC(NDS)-0833, 2021). A site's number counts its element's sites in the structure's order.", "Spin–orbit coupling is left out, which can move the gradients at and beside Sn. In our tests it moved some heavy elements' by next to nothing, and Bi's in Bi₂Se₃ by over half.", "The gradient at Pd is what is left of large parts that cancel. In our repeats of gradients over 0.3 × 10²¹ V/m² that passed our other checks, our DFT code's and VASP's sizes differed by over a quarter at 3 of 36 sites of Pd and 12 of 55 of Pt."], "caution": "Some of these results are doubtful; see the notes after them.", "values": {"sites": {"Mg1": {"Vzz_1e21_V_per_m2": -0.5, "asymmetry": 0.0, "Vzz_axis": "along c", "isotope": "25Mg", "quadrupole_coupling_size_MHz": 2.41, "highest_NQR_line_MHz": 0.724}, "Mg2": {"Vzz_1e21_V_per_m2": 0.25, "asymmetry": 0.0, "Vzz_axis": "along c", "isotope": "25Mg", "quadrupole_coupling_size_MHz": 1.18, "highest_NQR_line_MHz": 0.355}, "Pd": {"Vzz_1e21_V_per_m2": -0.85, "asymmetry": 0.78, "isotope": "105Pd", "quadrupole_coupling_size_MHz": 13.5, "highest_NQR_line_MHz": 3.71}, "Sn": {"Vzz_1e21_V_per_m2": null}}}, "structure": {"cell": {"a": 4.507, "c": 12.802}, "sites": [["Mg", "2a", 0, 0, 0], ["Mg", "4e", 0, 0, 0.2489], ["Pd", "8g", 0, 0.5, 0.1251], ["Sn", "2b", 0, 0, 0.5]], "relaxed_in": "r²SCAN", "starting_structure": "a calculated one from the Alexandria database"}, "ground_state": {"method": "r²SCAN", "program": "our DFT code", "energy_above_hull_meV_per_atom": 5, "magnetic_order": "none"}, "notes_on_the_results": {"notes": ["In 10²¹ V/m², Vzz comes out as +0.71 (asymmetry 0.00) at Sn. That isn't given as a value, since it changes much with the k-points.", "At Pd, a coarser mesh of k-points may change the gradient by up to a quarter, or by 0.04 × 10²¹ V/m² where it is small."]}, "run_times": {"this_property": ["Our DFT code, r²SCAN single point with electric field gradients (8 atoms, 3,087 k-points): 6 s on 16 vCPUs (AMD EPYC).", "Our DFT code, r²SCAN single point with electric field gradients (8 atoms, 1,600 k-points): 21 s on 4 vCPUs (AMD EPYC).", "Together these used 3.0 vCPU-minutes."]}}